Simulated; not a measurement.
{"formula": "Y3ScO6", "space_group": "Ia-3", "property": "core-level shift in X-ray photoemission", "of": {"line": "Sc 2p", "reference": "scandium, in space group 194"}, "method": {"name": "r²SCAN without spin–orbit coupling, with a core electron taken out of one atom in a supercell of 40 atoms, and the valence electrons relaxed (ΔSCF). Our own script subtracts the reference crystal's result", "program": "VASP 6.6.1, with our DFT code and pydefect 0.10.1 for a charged supercell's images", "known_error": "In our tests on 16 lines of oxides with a gap, 11 shifts were 0.4 to 1.5 eV above the measured ones, by 1.1 on average, and the others, which were Ti's and those of the narrow-gap Bi₂O₂Se, were up to 0.8 below them."}, "notes": ["The hole leaves the supercell charged. The screening part includes a correction of +0.65 eV for its periodic images, with the electrons' permittivity of 3.9 that our DFT code gives in r²SCAN.", "Counted from the valence band's top, as the known error's measurements of such crystals are too, a shift tells as much of that top as of the atom's charge. Counted from the Fermi level, as most spectra are, the line would lie higher by up to that top's real distance from the conduction band. The top is r²SCAN's, whose error differs between kinds of state, so a small shift between two crystals with unlike tops may be the functional's.", "A positive shift is a higher binding energy than the reference's. The initial-state part is from the level's depth in the ground state, and the screening part is positive where the hole is screened less well than in the reference. Satellites, vibrations and surfaces are left out.", "The level's depth is from the crystal's own cell, and the screening part from two runs of the supercell with the same settings, with the hole and without. There the hole's atom is a species of its own, and the others may have softer PAW files.", "The reference was calculated at its measured structure.", "The remaining notes are on the crystal's structure and ground state.", "The gap in r²SCAN is typically 20 to 30% too narrow, by our tests."], "caution": "The crystal's structure or ground state is in some doubt; see the notes after the results.", "values": {"binding_energy_from_the_valence_band_top_eV": 398.78, "binding_energy_shift_eV": 0.48, "initial_state_part_eV": -2.17, "screening_part_eV": 2.65, "counted_from": "the valence band's top", "reference_counted_from": "the Fermi level"}, "structure": {"cell": {"a": 10.421}, "sites": [["Y", "24d", 0.2856, 0, 0.25], ["Sc", "8a", 0, 0, 0], ["O", "48e", 0.0921, 0.1357, 0.6277]], "relaxed_in": "r²SCAN", "starting_structure": "an ordered model of a disordered alloy, made by putting other elements into a structure from the Materials Project or the Crystallography Open Database and relaxing it with the learned potential PET-OMat"}, "ground_state": {"method": "r²SCAN", "program": "our DFT code", "energy_above_hull_meV_per_atom": 29, "magnetic_order": "none"}, "notes_on_the_results": {"notes": ["The remaining notes are on the crystal's structure and ground state.", "The crystal lies 29 meV per atom above another structure of this formula, one built by analogy with a form of Ho₃ScO₆, in space group R-3."]}, "run_times": {"this_property": ["Our DFT code, r²SCAN DFPT permittivity and Born charges with their ground state (40 atoms, 3×3×3 k-mesh, further k-points of its own for the field's response): 36 s on 16 vCPUs (AMD EPYC).", "pydefect, image-charge correction: 2 s on 4 vCPUs (AMD EPYC).", "Its runs, timed or not, include those on its reference."]}}